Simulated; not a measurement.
{"property": "formation energy and charge levels of a defect in a 2D semiconductor or insulator", "host": "monolayer WSe₂ (2H)", "formula": "WSe2", "defect": "Cl on a site of Se beside a vacancy on a site of Se across the layer", "symbol": "Cl_Se–v_Se(across)", "series": ["Atoms on a site of Se, beside a vacancy on a site of Se across the layer, in monolayer WSe₂, with what is put in changing", "Monolayers with Cl on the site of an anion beside a vacancy on the site of an anion across the layer, with the host changing"], "method": "Plane-wave PAW DFT in our DFT code, on a free-standing monolayer that repeats only in its plane, with no symmetry and no vibrations. r²SCAN+rVV10 made 61 rough relaxations in a cell of 48 sites at one k-point, from different sites, remade bonds, random moves and net spins, and from the lowest neutral shapes among 120 relaxations in the learned potential PET-MAD and in another. r²SCAN+rVV10 relaxed the lowest few at each charge in the main cell of 108 sites at Γ, and HSE06, which has no dispersion here, relaxed the lowest few of those, and each charge's shape at the next. r²SCAN+rVV10 also tried HSE06's lowest. rev-vdW-DF2 relaxed only r²SCAN+rVV10's lowest, or failing that HSE06's. Each of these three functionals has its own lattice, which is held. Forces were brought under 0.025 eV/Å. The charges from −2 to +2 were tried. The screened hybrid is a single point on HSE06's structure. It is r²SCAN with a share of exact exchange that follows the sheet's calculated screening, from 6% at short range to 100% at long range. Spin–orbit coupling is only in the values that name it, which are single points with any moment along the normal. Each listed charge's lowest state in the main cell was tested by our DFT code's search for lower electronic states. A charged cell is corrected to a lone defect by our own form of the dielectric-slab correction (after Komsa and others, Phys. Rev. X 4, 031044), with r²SCAN+rVV10's static polarisabilities and the far atoms' potentials.", "lab_check_and_known_error": "This kind missed its lab check for levels, sites and ionisation energies, and passed it for the type of doping. The levels were measured by tunnelling in Mo and W dichalcogenides on substrates, while these sheets are free, and are themselves uncertain by 0.1 to 0.35 eV. With spin–orbit shifts added, HSE06's one-electron levels missed 21 measured depths by 0.30 eV on average (14% of the gap, against a mark of 10%), mostly by being shallower, and ordered 87% of clearly different pairs rightly. Its charge transition levels missed 12 by 0.29 eV (15%), the screened hybrid's by 0.27 (14%), and both ordered only 55% rightly. HSE06 had the measured type of doping in 24 of 26 cases, and the site, shape or spin in 10 of 14, some of them measured on thicker crystals, and two hosts' ionisation energies missed by 3% on average. Before doubtful measurements were set aside those were 25 of 29, 10 of 15 and, for three hosts, 6%. No formation energy was checked against a measurement. In r²SCAN+rVV10, and mostly in Mo and W dichalcogenides, a cell about twice as large moved formation energies and levels by 0.02 eV on average (under 1% of the mean energy or gap), though a shallow carrier's can move by 0.2. In that functional VASP repeated 49 formation energies to 0.02 eV on average (0.7% of their mean size), and 99 levels to under 0.01 eV (0.3% of the gap). In 59 cases from across this kind, a search with three times the starts found an HSE06 state that was over 0.1 eV lower (4% of a typical gap) at 10 of 195 charges, by up to 0.85 eV, though at none in a Mo or W dichalcogenide.", "definitions": "A defect counts as named while its guests stay near their sites and no other atom leaves its own by most of a bond. Other defects of the same atoms, such as swaps, weren't searched in full. Charge transition levels are thermodynamic, between the lowest shapes and spins found at each charge, and include the weakly screened energy of charging a sheet in vacuum. Of the band gaps, only the screened hybrid's and G₀W₀'s have that energy too, so a level just beyond another method's edge (a negative depth) can be inside a free sheet's gap. The screened hybrid's depths can be a few tenths of an eV too large, as its gap is mostly wider than G₀W₀'s and lacks spin–orbit coupling. A substrate or a dielectric would narrow the gap, and make donors and acceptors shallower. A carrier spreads over the cell if its mean weight on the outer half of the atoms is over 60% of that on all. A charge that is only such a carrier isn't counted, and a method that doesn't hold a charge has no value for its levels. A defect that is positive at mid-gap acts as a donor, and one that is negative as an acceptor, while a neutral one may still be a deep trap. There two charges are given where a level lies within 0.1 eV, and a neutral defect's spread carrier counts as given up. The screening length is 2π times the in-plane polarisability. One-electron levels are Kohn–Sham eigenvalues above that method's valence band, aligned by the far atoms with no charge correction. They're among the ten bands on either side of the last filled one, less those that spread over the cell. Without spin or spin–orbit coupling each holds two electrons. HSE06's solid reservoirs have r²SCAN+rVV10's cells, which are scaled to its own minimum unless they hold layers, chains or molecules. In a limit that is rich in one of the host's elements, the monolayer sets the other's, and no further compound is considered. A method in which the monolayer is unstable against its elements has no such limits. Heights count from the bent sheet, and nearest atoms are in Å from the defect's middle, with z along the normal. Moments are Hirshfeld's. A small v is a vacancy.", "notes": ["At the charge +2, r²SCAN+rVV10 didn't hold a further hole at the defect.", "In r²SCAN+rVV10 the level to the charge -2 lies well inside the conduction band, and isn't listed."], "host_values": {"lattice_constants_Å": {"HSE06": [3.287], "r²SCAN+rVV10": [3.299], "rev-vdW-DF2": [3.304]}, "bonds_in_HSE06_Å": {"W–Se": [2.52]}, "band_gap_eV": {"HSE06": 2.08, "screened hybrid": 2.58, "r²SCAN+rVV10": 1.7, "rev-vdW-DF2": 1.6, "r²SCAN+rVV10 with spin–orbit coupling": 1.41, "G₀W₀ from r²SCAN, on HSE06's structure": 2.35}, "valence_band_from_the_vacuum_eV": {"HSE06": -5.47, "screened hybrid": -5.77, "r²SCAN+rVV10": -5.34, "rev-vdW-DF2": -5.31, "r²SCAN+rVV10 with spin–orbit coupling": -5.09}, "static_screening_length_in_r²SCAN+rVV10_Å": 44.1, "formation_energy_eV_per_formula_unit": {"HSE06": -1.94, "r²SCAN+rVV10": -1.62, "rev-vdW-DF2": -1.48}}, "formation_energy_when_neutral_eV": {"from Cl₂ gas and solid Se (P3_121)": {"HSE06": 3.66, "r²SCAN+rVV10": 3.27, "rev-vdW-DF2": 3.1}, "on the two limits": "They are lower bounds, since a guest's own compounds with the host's elements may form first, which can raise them by several eV.", "W-rich, with Cl from Cl₂ gas": {"HSE06": 1.71, "r²SCAN+rVV10": 1.65, "rev-vdW-DF2": 1.62}, "Se-rich, with Cl from Cl₂ gas": {"HSE06": 3.66, "r²SCAN+rVV10": 3.27, "rev-vdW-DF2": 3.1}}, "energy_to_part_it_into_its_two_neutral_defects_eV": {"HSE06": 0.74, "r²SCAN+rVV10": 0.72, "rev-vdW-DF2": 0.68}, "charge_with_the_Fermi_level_at_mid_gap": {"HSE06": "0", "screened hybrid": "0", "r²SCAN+rVV10": "0", "rev-vdW-DF2": "0"}, "charges_stable_within_the_gap": {"HSE06": [1, 0, -1], "screened hybrid": [1, 0, -1]}, "charge_transition_levels": [{"transition": "(+1/0)", "from_the_vacuum_eV": {"HSE06": -4.73, "screened hybrid": -4.76, "r²SCAN+rVV10": -4.76, "rev-vdW-DF2": -4.76, "r²SCAN+rVV10 with spin–orbit coupling": -4.75}, "above_the_valence_band_eV": {"HSE06": 0.74, "screened hybrid": 1.01, "r²SCAN+rVV10": 0.58, "rev-vdW-DF2": 0.56, "r²SCAN+rVV10 with spin–orbit coupling": 0.34}, "below_the_conduction_band_eV": {"HSE06": 1.34, "screened hybrid": 1.57, "r²SCAN+rVV10": 1.12, "rev-vdW-DF2": 1.04, "r²SCAN+rVV10 with spin–orbit coupling": 1.07}}, {"transition": "(0/-1)", "from_the_vacuum_eV": {"HSE06": -3.72, "screened hybrid": -3.75, "r²SCAN+rVV10": -3.8, "rev-vdW-DF2": -3.92, "r²SCAN+rVV10 with spin–orbit coupling": -3.79}, "above_the_valence_band_eV": {"HSE06": 1.75, "screened hybrid": 2.01, "r²SCAN+rVV10": 1.55, "rev-vdW-DF2": 1.4, "r²SCAN+rVV10 with spin–orbit coupling": 1.29}, "below_the_conduction_band_eV": {"HSE06": 0.32, "screened hybrid": 0.56, "r²SCAN+rVV10": 0.16, "rev-vdW-DF2": 0.2, "r²SCAN+rVV10 with spin–orbit coupling": 0.12}}], "agreement_of_the_methods": "HSE06, r²SCAN+rVV10 and rev-vdW-DF2 agree on the sign of the formation energy from the elements, and span 0.56 eV, or 15% of the largest. HSE06, screened hybrid, r²SCAN+rVV10 and rev-vdW-DF2 agree on its charge at mid-gap. From the vacuum, the 4 functionals' (+1/0) levels span 0.03 eV, or 1% of HSE06's gap. From the vacuum, the 4 functionals' (0/-1) levels span 0.20 eV, or 10% of HSE06's gap.", "states": [{"charge": 1, "method": "HSE06", "net_spin_μB": 0, "structure": "One Cl lies 0.06 Å outwards from a site of Se, with 3 W at 2.42 Å. A site of Se is empty, and around it W–W is 3.04 Å, against 3.29 Å in the perfect sheet. The two sites are 3.32 Å apart, one above the other.", "Bader_charges_e": ["Cl -0.57"], "one_electron_levels_in_the_gap_eV": {"HSE06": ["1.44 (×2): empty, 69% on W, 30% on Se"], "r²SCAN+rVV10 with spin–orbit coupling": ["0.73 (×2): empty", "0.93 (×2): empty"]}, "charge_correction_eV": 0.74, "nearest_atoms": ["Cl 0.00 0.00 1.78", "W 0.00 -1.75 0.12", "W -1.52 0.88 0.12", "W 1.52 0.88 0.12", "Se -1.59 2.73 -1.59", "Se 1.59 2.73 -1.59", "Se -3.16 0.01 -1.59", "Se 1.57 -2.74 -1.59", "Se -1.57 -2.74 -1.59", "Se 3.16 0.01 -1.59", "Se -1.65 2.81 1.72", "Se 1.61 -2.84 1.72", "Se 1.65 2.81 1.73", "Se -1.61 -2.84 1.72", "Se -3.26 0.02 1.72", "Se 3.26 0.02 1.73"]}, {"charge": 0, "method": "HSE06", "net_spin_μB": 1, "structure": "One Cl lies 0.05 Å outwards from a site of Se, with 3 W at 2.42 Å. A site of Se is empty, and around it W–W is 2.92 and 3.13 (×2) Å, against 3.29 Å in the perfect sheet. The two sites are 3.32 Å apart, one above the other. Of the host's atoms, these have drawn together: W–W from 3.29 to 2.92 Å.", "largest_moments_μB": ["W 0.56", "W 0.15", "W 0.11"], "Bader_charges_e": ["Cl -0.59"], "one_electron_levels_in_the_gap_eV": {"HSE06": ["0.72: up, filled, 69% on W, 30% on Se", "1.84: up, empty, 72% on W, 27% on Se", "1.74: down, empty, 67% on W, 32% on Se", "1.96: down, empty, 72% on W, 27% on Se"], "r²SCAN+rVV10 with spin–orbit coupling": ["0.56: filled", "1.06: empty", "1.23: empty", "1.34: empty"]}, "nearest_atoms": ["Cl -0.01 0.01 1.78", "W 1.55 0.79 0.11", "W 0.10 -1.74 0.11", "W -1.57 0.91 0.16", "Se -1.53 -2.73 -1.57", "Se 1.60 2.69 -1.57", "Se 3.19 -0.03 -1.60", "Se -3.16 0.02 -1.58", "Se -1.60 2.73 -1.58", "Se 1.62 -2.75 -1.61", "Se 1.66 2.78 1.70", "Se -1.58 -2.83 1.70", "Se 3.29 0.00 1.73", "Se -3.29 0.00 1.75", "Se -1.64 2.85 1.76", "Se 1.64 -2.85 1.74"]}, {"charge": -1, "method": "HSE06", "net_spin_μB": 0, "structure": "One Cl lies 0.07 Å outwards from a site of Se, with 3 W at 2.42 (×2) and 2.44 Å. A site of Se is empty, and around it W–W is 2.78 and 3.18 (×2) Å, against 3.29 Å in the perfect sheet. The two sites are 3.32 Å apart, one above the other. Of the host's atoms, these have drawn together: W–W from 3.29 to 2.78 Å.", "Bader_charges_e": ["Cl -0.61"], "one_electron_levels_in_the_gap_eV": {"HSE06": ["1.04: filled, 68% on W, 30% on Se"], "r²SCAN+rVV10 with spin–orbit coupling": ["0.80 (×2): filled"]}, "charge_correction_eV": 0.74, "nearest_atoms": ["Cl -0.02 0.01 1.80", "W 0.20 -1.72 0.10", "W 1.59 0.68 0.10", "W -1.58 0.91 0.18", "Se -1.51 -2.69 -1.54", "Se 1.58 2.65 -1.54", "Se -1.61 2.72 -1.57", "Se -3.16 0.03 -1.57", "Se -1.55 -2.80 1.68", "Se 1.66 -2.76 -1.63", "Se 1.65 2.74 1.68", "Se 3.22 -0.06 -1.63", "Se -1.66 2.85 1.76", "Se -3.30 0.01 1.77", "Se 1.68 -2.86 1.75", "Se 3.32 -0.02 1.75"], "next_states_found": [{"higher_by_eV": {"HSE06": 0.08}, "net_spin_μB": 2, "structure": "One Cl lies on a site of Se, with 3 W at 2.43 Å. A site of Se is empty, and around it W–W is 3.12 Å, against 3.29 Å in the perfect sheet. The two sites are 3.32 Å apart, one above the other."}]}], "run_times": ["r²SCAN+rVV10 single point in our DFT code (48 atoms): 18 s on 4 vCPUs (AMD EPYC).", "r²SCAN+rVV10 rough relaxations of the search, up to eight in turn, in our DFT code, 15 runs (47 atoms): 51 to 3,497 s each on 4 vCPUs (AMD EPYC, Intel Xeon).", "relaxations with a learned potential, and not DFT (47 atoms): 6 s on one shared H100.", "relaxations with the learned potential PET-MAD, and not DFT (47 atoms): 65 s on 16 vCPUs (Intel Xeon).", "r²SCAN+rVV10 single point in our DFT code, 5 runs (107 to 108 atoms): 34 to 109 s each on 16 vCPUs (AMD EPYC, Intel Xeon).", "r²SCAN+rVV10 relaxation in our DFT code, 9 runs (107 atoms): 58 to 900 s each on 16 vCPUs (AMD EPYC, Intel Xeon).", "HSE06 single point in our DFT code (108 atoms): 14 s on one H200.", "HSE06 relaxation in our DFT code, 5 runs (107 atoms): 11 to 26 s each on one H200.", "HSE06 search for a lower electronic state in our DFT code, 3 runs (107 atoms): 48 to 68 s each on one H200.", "r²SCAN+rVV10 search for a lower electronic state in our DFT code, 3 runs (107 atoms): 301 to 358 s each on 16 vCPUs (AMD EPYC).", "screened hybrid single point in our DFT code (108 atoms): 24 s on one H100.", "screened hybrid single point with a search for a lower electronic state in our DFT code, 3 runs (107 atoms): 37 to 112 s each on one H200.", "rev-vdW-DF2 single point in our DFT code (108 atoms): 27 s on 16 vCPUs (AMD EPYC).", "rev-vdW-DF2 relaxation with a search for a lower electronic state in our DFT code, 3 runs (107 atoms): 61 to 203 s each on 16 vCPUs (AMD EPYC).", "r²SCAN+rVV10 spin–orbit single point in our DFT code (108 atoms): 14 s on one H100.", "r²SCAN+rVV10 spin–orbit single point with a search for a lower electronic state in our DFT code, 3 runs (107 atoms): 20 to 44 s each on one H200.", "HSE06 search for a lower electronic state in our DFT code (107 atoms): 797 s on 32 vCPUs (AMD EPYC)."]}